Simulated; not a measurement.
{"formula": "KMnSbI6", "space_group": "P312", "property": "band gap", "method": {"name": "HSE06, without phonons or spin–orbit coupling, but for the values that name the coupling", "program": "dft", "known_error": "We have no test on such magnets, and in our tests on 44 magnetic insulators of 3d metals HSE06 missed the measured gap by 0.7 eV on average."}, "notes": ["Whether the gap is direct is judged in the zone of the magnetic cell, which is twice as large as the crystal's primitive cell and folds its bands.", "Excitations within a partly filled d shell can absorb light far below this gap.", "That is with the moments along c, and is only an estimate, since a magnet's band edges may be other states in the two methods.", "The remaining notes are on the crystal's structure and ground state.", "r²SCAN+U+rVV10 can choose the wrong magnetic order, or give one to a crystal that really has none."], "caution": "The crystal's structure or ground state is in some doubt; see the notes after the results.", "structure": {"cell": {"a": 7.625, "c": 7.42}, "sites": [["K", "1a", 0, 0, 0], ["Mn", "1d", "1/3", "2/3", 0.5], ["Sb", "1f", "2/3", "1/3", 0.5], ["I", "6l", 0.0114, 0.3729, 0.7316]], "relaxed_in": "r²SCAN+U+rVV10 (U = 1.7 eV on Mn)", "starting_structure": "a calculated one from the Alexandria database"}, "values": {"band_gap_eV": 3.04, "gap_type": "direct", "least_direct_gap_eV": 3.04, "band_gap_with_spin_orbit_eV": 2.65, "sizes_of_the_largest_moments_within_atomic_spheres_μB": {"Mn": 4.62}}, "ground_state": {"method": "r²SCAN+U+rVV10", "program": "dft", "energy_above_hull_meV_per_atom": 37, "band_gap_eV": 2.63, "band_gap_with_spin_orbit_eV": 2.24, "magnetic_order": "antiferromagnetic"}, "notes_on_the_results": {"notes": ["The gap with spin–orbit coupling is HSE06's, less the 0.39 eV that the coupling takes from the gap in r²SCAN+U+rVV10 on this structure.", "The remaining notes are on the crystal's structure and ground state.", "The spins lie 7.4 Å or more apart and hardly couple, so they would be paramagnetic at all but the lowest temperatures.", "The ground state's band edges weren't searched for again with spin–orbit coupling, so its gap with that may be too wide."]}, "run_times": {"this_property": ["HSE06 single point with band energies (18 atoms, 12 k-points, bands at 5 k-points, spin-polarised): 3.0 min on 32 vCPUs (Intel Xeon).", "PBEsol+U single point (18 atoms, 4 k-points, spin-polarised): 14 s on 4 vCPUs (Intel Xeon).", "HSE06 single point (18 atoms, 12 k-points, spin-polarised): 51 s on 32 vCPUs (Intel Xeon).", "Together these used 2.0 vCPU-hours."]}}